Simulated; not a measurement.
{"formula": "KAu(SO4)2", "space_group": "C2/c", "property": "large polarons", "method": {"name": "r²SCAN, by Fröhlich's model and Feynman's solution of it, from the band masses, the Born charges and the vibrations at Γ", "program": "dft", "known_error": "In our tests on six simple semiconductors and halides, the electrons' coupling lay within 20% of the value that follows from measurements in five (listed by Devreese, arXiv:cond-mat/0004497) and was half of it in CuCl (whose measured phonon we took from memory), and holes, edges of d or f bands and compounds of Pb, Bi or Po weren't tested."}, "notes": ["Spin–orbit coupling is left out. Where an edge is made of the levels of Au, other than s levels, it can change that carrier's mass severalfold, and the other values change with the mass.", "Masses are in electron masses, at the polar phonons' energy from each band edge, and α is the Fröhlich coupling. The model leaves out short-range forces, which can trap a carrier whatever its α.", "Here k is in the reciprocal vectors of the cell that is given.", "The remaining notes are on the crystal's structure and ground state.", "In our tests on compounds of Rh, Ir, Pd, Pt or Au with oxygen or a halogen, the gap in r²SCAN was typically 30 to 50% narrower than HSE06's, which may itself be too wide."], "caution": "Some of these results are doubtful; see the notes after them.", "structure": {"cell": {"a": 11.157, "b": 7.267, "c": 9.462, "beta": 118.41}, "sites": [["K", "4e", 0, 0.4759, 0.25], ["Au", "4a", 0, 0, 0], ["S", "8f", 0.199, 0.0174, 0.861], ["O", "8f", 0.1142, 0.112, 0.2171], ["O", "8f", 0.1479, 0.2017, 0.8207], ["O", "8f", 0.1581, 0.4881, 0.5844], ["O", "8f", 0.1731, 0.064, 0.495]], "relaxed_in": "r²SCAN", "starting_structure": "a measured one from the Crystallography Open Database"}, "values": {"electron_frohlich_coupling": 8.51, "electron_polaron_binding_meV": null, "electron_polaron_mass_m_e": null, "hole_frohlich_coupling": 7.09, "hole_polaron_binding_meV": null, "hole_polaron_mass_m_e": null, "mean_longitudinal_polar_phonon_meV": 44}, "ground_state": {"method": "r²SCAN", "program": "dft", "energy_above_hull_meV_per_atom": 0, "magnetic_order": "none"}, "notes_on_the_results": {"notes": ["ε∞ is 3.19 and ε₀ is 5.96, and 1/ε∞ − 1/ε₀, as a mean over directions, is 0.147. The longitudinal polar modes that screen most lie between 16 and 144 meV. One mean stands for them only roughly.", "Electrons, at Γ: the conductivity mass is 5.5, and α uses ⟨√m⟩² = 7.8. Summed over the polar modes, α is 8.51, and with a mean phonon of 41 meV the length √(ħ/2mω) is 3.4 Å. The polaron is bound by 438 meV, and its mass is 910. With the band's anisotropy, the coupling is taken to add to the polaron's mass as α = 10.77 would in a round band. By direction and band, the masses run from about 2.5 to 27 or more, so one mass stands for them only roughly. The polaron's binding and mass count as no value, since so strongly coupled a carrier may well trap itself and hop, which a large polaron's model doesn't describe.", "Holes, at the zone-boundary point k = (1, 0, 0): the conductivity mass is 4.3, and α uses ⟨√m⟩² = 5.4. Summed over the polar modes, α is 7.09, and with a mean phonon of 42 meV the length √(ħ/2mω) is 4.1 Å. The polaron is bound by 344 meV, and its mass is 200. With the band's anisotropy, the coupling is taken to add to the polaron's mass as α = 8.55 would in a round band. By direction and band, the masses run from about 2.1 to 23 or more, so one mass stands for them only roughly. The polaron's binding and mass count as no value, since so strongly coupled a carrier may well trap itself and hop, which a large polaron's model doesn't describe."]}, "run_times": {"this_property": ["r²SCAN DFPT Γ-point phonons, permittivity and Born charges with their ground state (24 atoms, 48 k-points, further k-points of its own for the field's response): 2.0 min on 16 vCPUs (Intel Xeon).", "r²SCAN single point with band energies, 2 runs (24 atoms, 36 k-points, bands at 105 k-points): 19 to 34 s each on 16 vCPUs (Intel Xeon).", "Together these used 47 vCPU-minutes."]}}